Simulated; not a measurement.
{"formula": "MgGa8", "space_group": "I4/mmm", "property": "Bader charges", "method": {"name": "r²SCAN, with Bader's analysis of the density", "program": "our DFT code", "known_error": "In our tests on over 100 crystals, our DFT code's and VASP's mean charges of an element differed by 0.01 e in the median, and by about 0.3 e at most, in perchlorates, where our DFT code's match a calculation with all the electrons."}, "notes": ["Sites are numbered by element in the order of the structure's list, and are given only where an element's atoms differ by 0.05 e or more.", "A Bader charge is not an oxidation state: in a salt it's usually smaller, and in an alloy it also counts how the atoms share the space.", "Our own script averages the atoms' charges, and gives any maximum of the density on a bond between two like atoms of a non-metal or metalloid to those atoms.", "Electrons between the atoms, as in an electride, count as an atom's unless the density has a maximum there."], "caution": "The crystal's structure or ground state is in some doubt; see the notes after the results.", "values": {"mean_charges_e": {"Mg": 1.55, "Ga": -0.19}, "charges_of_unlike_sites_e": {"Ga1": -0.25, "Ga2": -0.14}, "mean_basin_volumes_Å3": {"Mg": 6.5, "Ga": 19.3}}, "structure": {"cell": {"a": 8.966, "c": 4.011}, "sites": [["Mg", "2a", 0, 0, 0], ["Ga", "8h", 0.3302, 0.3302, 0], ["Ga", "8i", 0.3343, 0, 0]], "relaxed_in": "r²SCAN", "starting_structure": "a calculated one from the Alexandria database"}, "ground_state": {"method": "r²SCAN", "program": "our DFT code", "energy_above_hull_meV_per_atom": 119, "magnetic_order": "none"}, "notes_on_the_results": {"notes": ["The remaining notes are on the crystal's structure and ground state.", "The crystal's relaxation moved far from the starting structure."]}, "run_times": {"this_property": ["Our DFT code, r²SCAN single point with Bader charges (9 atoms, 648 k-points): 23 s on 4 vCPUs (AMD EPYC)."]}}